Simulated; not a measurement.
{"formula": "In2GeSe", "space_group": "I-42d", "property": "lattice thermal conductivity", "of": {"temperature_K": 300}, "method": {"name": "the phonons' Boltzmann equation with three-phonon, four-phonon and isotope scattering, and wave-like tunnelling between branches, on forces from r²SCAN+rVV10", "program": "The DFT code, phono3py 4.13 and FourPhonon 1.3, with our own scripts for the force constants", "known_error": "In our test of r²SCAN near 300 K on 44 crystals that are bonded in three dimensions, it lay typically 13% above single crystals' measured values and 50% above polycrystals', and one in ten was off by a factor of 2."}, "notes": ["The crystal is taken as perfectly ordered, and any mixing of its elements on one kind of site, as in a solid solution, would usually lower the conductivity, and greatly if their masses differ widely.", "The conductivity is a mean over directions, for the perfect lattice as it is at 0 K, whether or not that survives to this temperature.", "The force constants were fitted to the forces in 140 randomly displaced supercells, without the long-range forces of Born charges, for which the crystal's gap in r²SCAN+rVV10 is too narrow.", "The strongest bonds set the cubic forces' share, which says little of a loosely held atom.", "The carriers' medians are weighted by the heat that each mode carries, and that of the free path needn't be the product of the other two. These medians follow whichever modes still carry the heat, so more scattering can raise them.", "Branches are counted from the lowest at each wavevector.", "The phonons' mesh has 1,210 wavevectors, and a listed mode's share of the heat is that of all its equivalent wavevectors together. The modes nearest Γ also stand for the longer waves that the mesh misses, so their shares, and those of the lowest frequencies, depend on the mesh. The four-phonon rates are sampled at random, so the lifetime and share of a mode that is scattered mostly that way can be far off.", "Tunnelling between branches is in the conductivity, and is left out of the shares of the heat and of the medians.", "The grains' walls are taken to scatter every phonon. The values by axis within one grain have the bulk crystal's tunnelling.", "Wavevectors q are in the reciprocal axes of the conventional cell."], "caution": "Some of these results are doubtful; see the notes after them.", "values": {"conductivity_W_per_m_K": 6.4, "conductivity_by_axis_W_per_m_K": {"a": 6.5, "b": 6.5, "c": 6.2}, "isotopically_pure_conductivity_W_per_m_K": 6.5, "conductivity_in_100_nm_grains_W_per_m_K": 3.1, "conductivity_by_axis_within_one_100_nm_grain_W_per_m_K": {"a": 3.2, "b": 3.2, "c": 2.9}, "frequency_below_which_heat_is_carried_in_100_nm_grains_cm-1": {"50%": 45, "90%": 100}, "percent_of_heat_by_the_lowest_three_branches_in_100_nm_grains": 51, "lattice_thermal_diffusivity_mm2_per_s": 4.7, "isochoric_heat_capacity_MJ_per_m3_K": 1.36, "heat_carriers": {"median_free_path_nm": 120, "median_speed_km_per_s": 2.0, "median_lifetime_ps": 60, "percent_of_heat_capacity_that_carries_half_the_heat": 0.93}, "frequency_below_which_heat_is_carried_cm-1": {"50%": 30, "90%": 76}, "percent_of_heat_by_frequency_cm-1": {"0 to 20": 27, "20 to 40": 39, "40 to 60": 16, "60 to 80": 10, "80 to 100": 4, "100 to 120": 1, "over 120": 4}, "percent_of_heat_by_branch": {"1": 27, "2": 22, "3": 23, "4": 3, "5": 2, "6": 4, "7 to 24": 20}, "modes_that_carry_the_most_heat": [{"branch": 3, "at": "q = (1/11, 0, 0)", "equivalent_wavevectors": 4, "frequency_cm-1": 18, "speed_km_per_s": 3.5, "lifetime_ps": 240, "percent_of_heat": 5.0}, {"branch": 3, "at": "q = (1/11, 0, 1/5)", "equivalent_wavevectors": 8, "frequency_cm-1": 29, "speed_km_per_s": 3.8, "lifetime_ps": 92, "percent_of_heat": 3.9}, {"branch": 3, "at": "q = (1/11, 1/11, 0)", "equivalent_wavevectors": 4, "frequency_cm-1": 28, "speed_km_per_s": 3.8, "lifetime_ps": 170, "percent_of_heat": 3.5}, {"branch": 3, "at": "q = (0, 0, 1/5)", "equivalent_wavevectors": 2, "frequency_cm-1": 20, "speed_km_per_s": 3.6, "lifetime_ps": 230, "percent_of_heat": 2.8}, {"branch": 2, "at": "q = (1/11, 0, 0)", "equivalent_wavevectors": 4, "frequency_cm-1": 12, "speed_km_per_s": 2.2, "lifetime_ps": 310, "percent_of_heat": 2.5}, {"branch": 1, "at": "q = (1/11, 0, 0)", "equivalent_wavevectors": 4, "frequency_cm-1": 11, "speed_km_per_s": 2.3, "lifetime_ps": 280, "percent_of_heat": 2.4}, {"branch": 1, "at": "q = (1/11, 0, 1/5)", "equivalent_wavevectors": 8, "frequency_cm-1": 11, "speed_km_per_s": 1.6, "lifetime_ps": 320, "percent_of_heat": 2.3}, {"branch": 2, "at": "q = (1/11, 0, 1/5)", "equivalent_wavevectors": 8, "frequency_cm-1": 17, "speed_km_per_s": 2.2, "lifetime_ps": 150, "percent_of_heat": 2.2}], "heat_capacity_weighted_anharmonic_linewidth_percent_of_frequency": 1.6, "cubic_forces_at_classical_thermal_displacements_percent_of_harmonic": 20, "four_phonon_percent_of_heat_carrying_phonons_scattering": 18, "tunnelling_percent_of_conductivity": 2}, "structure": {"cell": {"a": 6.122, "c": 12.458}, "sites": [["In", "8d", 0.2283, 0.25, 0.125], ["Ge", "4a", 0, 0, 0], ["Se", "4b", 0, 0, 0.5]], "relaxed_in": "r²SCAN+rVV10", "starting_structure": "a calculated one from the Alexandria database"}, "ground_state": {"method": "r²SCAN+rVV10", "program": "dft", "energy_above_hull_meV_per_atom": 15, "magnetic_order": "none"}, "notes_on_the_results": {"notes": ["The conductivity would be 25% higher without four-phonon scattering, and unchanged in the relaxation-time approximation.", "Our own correction for the longest sound waves, which phono3py's mesh samples poorly, gives 13% of the conductivity.", "Tunnelling isn't calculated again for the mean values without four-phonon scattering, with one isotope of each element and in grains, but is held at 0.11 W/(m K).", "By the fitted force constants, the lowest optical mode at Γ is 44 cm⁻¹, moving the atoms mostly perpendicular to c, with 73% of its kinetic energy on In, 14% on Se and 13% on Ge; and the lowest mode of the waves that double the cell, at q = (1/2, 1/2, 0), is 34 cm⁻¹, moving the atoms mostly perpendicular to c, with 65% of its kinetic energy on In, 18% on Se and 16% on Ge. Under 40 cm⁻¹ the fit can be off by tens of cm⁻¹, and can hide a weak instability.", "A separate calculation of its harmonic spectrum, by frozen waves, found no imaginary mode at its own wavevectors.", "The remaining notes are on the crystal's structure and ground state.", "In r²SCAN+rVV10, a gap as narrow as this crystal's is often half the real one, or less."]}, "run_times": {"this_property": ["Drawing of randomly displaced supercells: 2 s on 4 vCPUs (AMD EPYC).", "r²SCAN+rVV10 single point, 80 runs: from 25 s (24 atoms, 32 k-points) to 5.4 min (40 atoms, 24 k-points) on 4 vCPUs, summing to 2.0 h.", "r²SCAN+rVV10 single point, 52 runs: from 14 s (24 atoms, 32 k-points) to 1.9 min (40 atoms, 60 k-points) on 16 vCPUs, summing to 28 min.", "r²SCAN+rVV10 single point, 12 runs: from 3 s (40 atoms, 16 k-points) to 4 s (40 atoms, 32 k-points) on one H100 GPU, summing to 42 s.", "phono3py and FourPhonon, phonon Boltzmann transport with three-phonon scattering and randomly sampled four-phonon processes, after a fit of force constants to given forces (8 atoms, 1,210 three-phonon q-points): 3.6 min on 16 vCPUs (Intel Xeon).", "Together these used 17 vCPU-hours and 42 s of an H100."]}}